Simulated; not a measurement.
{"property": "migration barrier of a dopant or an impurity", "host": "ZnTe", "host_structure": "zinc-blende", "guest": "Au", "defect": "interstitial Au", "charge": 1, "unpaired_electrons": 0, "choice_of_charge": "A rough first look in r²SCAN tried the charges +3, +1, 0 and −1, and set aside +3, for which it had no lowest form that held its carriers. This one was taken as the lowest of the rest over part of the gap. It needn't be the stable one at a given Fermi level.", "definition": "The highest point of the lowest path that was found on which the guest can travel without end in at least one direction, counted from the defect's lowest form (a form is a relaxed local minimum), at a fixed charge and spin. As for diffusion in equilibrium, the path needn't pass through that form, though a guest that starts there has to get out of it first. The guest may take a host atom's site while that atom stays beside it (within 3.3 Å for the lowest form, unless the path has a lower one, and about 4.7 Å on the way, or 0.3 Å more in the larger cell). It leaves out the energy to form the defect, and any trapping at others.", "method": "Plane-wave PAW DFT in our DFT code, on the host's r²SCAN lattice, with the supercell fixed and all atoms free. Forms were relaxed from many starts and joined by climbing-image elastic bands, in r²SCAN at 420 eV, in 64 sites with 2×2×2 k-points. The search then went on from its low forms and hops in 128 sites with one mean-value k-point. In all it took 89 relaxations and 31 bands in r²SCAN. r²SCAN's barrier is from single points on the deciding structures, at 520 eV with 2×2×2 k-points. HSE06's adds to each of those the change from r²SCAN to HSE06 in the 64-site cell, where both relaxed the forms and the bands. HSE06 had no search of its own. The barrier has no spin polarisation. Single points at 420 eV, with the searches' k-points, then tested the lowest form and the highest saddle against r²SCAN's triplet and, if that lay under 2.5 eV above, against a start with opposite spins. Warnings about magnetism can come from those. A charged cell has a uniform background, and no correction, which would nearly cancel in a barrier. There is no zero-point, thermal, spin–orbit or added dispersion term.", "known_errors": "Against measured barriers of interstitials, r²SCAN missed 13 in covalent semiconductors, mostly silicon, by 0.11 eV on average (at worst 0.75 too low); 5 of H, Li and He in TiO₂, SnO₂ and In₂O₃ by 0.42 eV on average (at worst 1.15 too low); and 10 loosely measured ones, most in nitrides, by 0.43 eV on average (at worst 1.15 too low). HSE06 did about as well. None was of a halogen or in HfO₂, ZrO₂ or Al₂O₃, and a measured barrier can include trapping or be along a harder direction. The search can miss a lower form or path. A second one, with other random starts and twice the effort, moved 3 of 97 barriers by over 0.1 eV. VASP, on the same structures, came within 0.02 eV of 18 r²SCAN barriers of closed-shell defects in hosts with a gap, on average, and 0.11 at worst.", "doubts": ["Some of these results are doubtful; see the notes after them."], "migration_barrier_eV": {"r2SCAN": 0.28, "HSE06": null}, "r2SCAN_barrier_is_for_travel": "in all three dimensions", "why_null": {"HSE06": "The lowest form slid away in the smaller cell, where HSE06's change is taken."}, "directions": {"about": "These are r²SCAN's as relaxed, and those by extent count from form A. Directions and planes are in the conventional cell, and stand for their equivalents, which together may span more dimensions than one path does. All but the lowest had a lighter search, and so are upper bounds.", "r2SCAN_barriers_by_extent_of_travel_eV": {"in all three dimensions": 0.32}}, "path": {"about": "Structures and energies here are r²SCAN's as relaxed, before the final single points, and energies count from form A. A letter stands for all of a form's copies by symmetry, and a hop may be taken either way. Up to five of the lowest forms are listed, with those on the path. Other atoms than those named may lie well off their sites. A hop's end can differ from its form's energy, since with few k-points the copies do, and since nearly alike structures count as one form.", "forms": {"A": {"r2SCAN_energy_eV": 0.0, "is": "Au between the sites. Nearest to the guest are 3 Zn at 2.63 to 2.66 Å and 3 Te at 2.73 to 2.74 Å."}, "B": {"r2SCAN_energy_eV": 0.15, "is": "Au between the sites. Nearest to the guest are 1 Zn at 2.42 Å and 2 Te at 2.58 Å."}, "C": {"r2SCAN_energy_eV": 0.51, "is": "Au 0.3 Å from a site of Zn, with a displaced Zn atom 2.5 Å from it. Nearest to the guest are 1 Zn at 2.50 Å and 4 Te at 2.73 to 2.80 Å."}}, "hops": [{"hop": 1, "between": ["A", "A"], "largest_moves": "Au by 2.1 Å", "r2SCAN_energies_along_it_eV": [0.06, 0.18, 0.32, 0.26, 0.18, 0.06], "is_the_highest": true}, {"hop": 2, "between": ["A", "A"], "largest_moves": "Au by 2.1 Å", "r2SCAN_energies_along_it_eV": [0.06, 0.14, 0.2, 0.19, 0.19, 0.07, 0.0]}], "a_sequence_of_hops_that_repeats": [1, 2], "at_the_highest_saddle": "Nearest to the guest are 4 Zn at 2.67 to 2.80 Å and 6 Te at 2.97 to 3.27 Å."}, "r2SCAN_as_relaxed_by_sites_in_the_supercell_eV": {"64": 0.29, "128": 0.32, "64, for the larger cell's form and saddle": 0.29}, "structures": {"about": "The cells are the host's r²SCAN ones. The atoms are those within 4.5 Å of the guest, in Å from it, as r²SCAN relaxed them. The saddle needn't lie beside the lowest form.", "space_group": "F-43m (216)", "conventional_cell_ang": [[6.114, 0.0, 0.0], [0.0, 6.114, 0.0], [0.0, 0.0, 6.114]], "supercell_ang": [[0.0, 12.227, 12.227], [12.227, 0.0, 12.227], [12.227, 12.227, 0.0]], "lowest_form": ["Au 0.00 0.00 0.00", "Zn -2.37 0.79 0.79", "Zn 0.83 0.79 -2.40", "Zn 0.83 -2.40 0.79", "Te -0.80 -0.84 2.47", "Te -0.80 2.47 -0.85", "Te 2.48 -0.83 -0.83", "Te 2.28 2.26 2.26", "Zn -2.26 -2.29 -2.29", "Te -3.82 -0.77 -0.77", "Te -0.74 -3.84 -0.77", "Te -0.74 -0.77 -3.84", "Zn 0.80 0.77 3.87", "Zn 0.80 3.87 0.77", "Zn 3.89 0.77 0.77"], "highest_saddle": ["Au 0.00 0.00 0.00", "Zn -1.57 -1.42 -1.63", "Zn 1.63 -1.42 1.58", "Zn -1.52 1.72 1.53", "Zn 1.57 1.71 -1.56", "Te 0.02 -2.97 -0.01", "Te 0.03 0.15 3.10", "Te -3.10 0.16 -0.03", "Te 3.14 0.16 -0.01", "Te 0.01 0.17 -3.14", "Te 0.02 3.27 -0.03"]}, "notes_on_the_results": {"doubts": ["The lowest form's or the saddle's largest moves, in the smaller cell and then in HSE06, add up to over 0.8 Å, so HSE06's value is less sure."]}, "warnings_in_any_run_including_those_set_aside": {"cutoff_below_recommended": "The cutoff of 420 eV is below the recommended 500 eV.", "lost_moment": "An atom or the cell lost its initial magnetic moment.", "changed_spin": "The magnetic moment of an atom or the cell changed by 0.0 Bohr magnetons between two SCF runs.", "barrier_in_doubt": "The path is highest at an end point, so it has no barrier, to the accuracy of force_tolerance.", "neb_end_point": "The first end point has a residual force of 0.0664 eV/Å, so the barrier from this end point is underestimated."}, "run_times": ["a first look at one charge, with several r²SCAN relaxations side by side, in our DFT code (65 atoms): 1,482 s on 16 vCPUs (AMD EPYC).", "a stretch of the search, which is many r²SCAN relaxations and elastic bands, in our DFT code, 4 runs (65 to 129 atoms): 2,774 to 6,363 s each on 16 vCPUs (AMD EPYC).", "r²SCAN single point, in our DFT code, 2 runs (65 atoms): 79 to 83 s each on 16 vCPUs (AMD EPYC).", "r²SCAN single point, at the higher cutoff and on the finer mesh, in our DFT code, 4 runs (129 atoms): 214 to 272 s each on 16 vCPUs (AMD EPYC).", "relaxations in r²SCAN and then in HSE06, in our DFT code, 2 runs (65 atoms): 442 to 659 s each on 16 vCPUs (AMD EPYC).", "elastic bands in r²SCAN and then in HSE06, with their ends' relaxations, in our DFT code, 2 runs (65 atoms): 912 to 964 s each on 32 vCPUs (AMD EPYC).", "HSE06 single point, in our DFT code (65 atoms): 377 s on 16 vCPUs (AMD EPYC).", "r²SCAN single points that test a closed shell against spin-polarised states, in our DFT code (129 atoms): 438 s on 16 vCPUs (AMD EPYC).", "r²SCAN and HSE06 single points that test a closed shell against spin-polarised states, in our DFT code, 2 runs (65 atoms): 2,266 to 2,298 s each on 16 vCPUs (AMD EPYC)."]}